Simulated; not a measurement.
{"formula": "Y3AsO7", "space_group": "Cmcm", "property": "band gap under pressure", "method": {"name": "r²SCAN, from cells of slightly less and more volume with the shape and atoms relaxed, at 0 K", "program": "dft", "known_error": "In our tests of r²SCAN on nine mostly stiff crystals without moments, the gap's dE/d ln V was on average 1.0 eV from the measured one and its dE/dP 7 meV per GPa, though a soft crystal's error per GPa can be many times that."}, "notes": ["The remaining notes are on the crystal's structure and ground state.", "The gap in r²SCAN is typically 20 to 30% too narrow, by our tests."], "values": {"gap_slope_with_pressure_meV_per_GPa": 36.2, "gap_slope_with_log_volume_eV": -6.47, "least_direct_gap_slope_with_log_volume_eV": -6.84, "hydrostatic_bulk_modulus_GPa": 179}, "structure": {"cell": {"a": 7.271, "b": 10.278, "c": 7.287}, "sites": [["Y", "4a", 0, 0, 0], ["Y", "8g", 0.2334, 0.2683, 0.25], ["As", "4b", 0, 0.5, 0], ["O", "4c", 0, 0.1363, 0.25], ["O", "4c", 0, 0.4428, 0.25], ["O", "4c", 0, 0.8704, 0.25], ["O", "16h", 0.183, 0.3795, 0.5289]], "relaxed_in": "r²SCAN", "starting_structure": "a guess, made by putting other elements into another crystal's structure, and relaxing or resizing it with learned potentials"}, "ground_state": {"method": "r²SCAN", "program": "dft", "energy_above_hull_meV_per_atom": 33, "band_gap_eV": 3.5, "magnetic_order": "none"}, "notes_on_the_results": {"notes": ["With 2% less and more volume (steps of 0.02 in ln V), and the shape and atoms relaxed, the pressure changes by +3.72 and −3.42 GPa, which is a bulk modulus of 179 GPa. Each 1% of volume changes a by 0.39%, b by 0.30% and c by 0.31%.", "The r²SCAN gap changes by +129 meV when squeezed and by −129 meV when stretched, so dE/d ln V is −6.47 eV and dE/dP is 36.2 meV per GPa.", "The least direct gap changes by +137 meV when squeezed and by −137 meV when stretched, so its dE/d ln V is −6.84 eV and its dE/dP is 38.3 meV per GPa."]}, "run_times": {"this_property": ["r²SCAN relaxation in a fixed cell, 6 runs (22 atoms, 144 k-points): from 8 s (2 steps) to 14 s (4 steps) on 16 vCPUs (AMD EPYC), summing to 65 s.", "r²SCAN single point with band energies, 3 runs (22 atoms, 48 k-points): from 6 s to 13 s (both of those: bands at 39 k-points) on 16 vCPUs, summing to 25 s.", "Together these used 24 vCPU-minutes."]}}